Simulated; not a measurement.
{"formula": "SrPuN2", "space_group": "R-3m", "property": "refractive index and optical absorption", "method": {"name": "r²SCAN by independent particles, moved to HSE06's gap, without excitons, local fields, phonons or spin–orbit coupling", "program": "dft", "known_error": "In our test on PbTe, whose gap spin–orbit coupling nearly closes, this method falsely made it a solar cell of 28% efficiency."}, "notes": ["Spin–orbit coupling, which is left out, splits a partly filled f shell, and may change the gap and this spectrum markedly.", "The onsets share the error of HSE06's gap. We have no test on such magnets, and in our tests on four magnetic dioxides of actinides HSE06 missed the measured gap by 0.3 eV on average.", "Coordinates of k are in the reciprocal axes of the conventional cell.", "The remaining notes are on the crystal's structure and ground state.", "A partly filled 5f shell has several states in r²SCAN, and a calculation can end in one that is up to 0.1 eV per atom above the lowest, with another gap and another ranking of the magnetic orders.", "r²SCAN puts the filled 5f levels of plutonium too high and the empty ones too low, so the real gap may be much wider than r²SCAN's.", "With spin–orbit coupling a gap in r²SCAN is usually too narrow, so it needn't be nearer the real one than the gap without.", "r²SCAN can choose the wrong magnetic order, or give one to a crystal that really has none."], "caution": "Some of these results are doubtful; see the notes after them.", "values": {"refractive_index_at_long_wavelengths": 3.04, "electronic_permittivity": 9.22, "refractive_index_at_589_nm": 3.82, "refractive_index_at_589_nm_by_polarisation": {"across c": 4.33, "along c": 2.53}, "birefringence_at_long_wavelengths": 0.063, "birefringence_at_589_nm": 1.8, "abbe_number": null, "onset_of_direct_absorption_at_1_per_μm_eV": 1.16, "onset_above_band_gap_eV": 0.0, "onset_of_direct_absorption_at_10_per_μm_eV": 1.87, "direct_absorption_at_589_nm_per_μm": 21, "efficiency_of_an_ideal_solar_cell_0.5_μm_thick_by_direct_absorption_percent": 33.3}, "structure": {"cell": {"a": 3.592, "c": 17.732}, "sites": [["Sr", "3a", 0, 0, 0], ["Pu", "3b", 0, 0, 0.5], ["N", "6c", 0, 0, 0.2336]], "relaxed_in": "r²SCAN", "starting_structure": "a calculated one from the Alexandria database"}, "ground_state": {"method": "r²SCAN", "program": "dft", "energy_above_hull_meV_per_atom": 0, "magnetic_order": "ferromagnetic"}, "notes_on_the_results": {"notes": ["Spin–orbit coupling takes much of r²SCAN's gap, so this spectrum, which lacks it, may be far from the real one.", "Every transition is moved up by 0.83 eV, which makes the least direct gap 1.16 eV, as in HSE06. That is also its band gap.", "The transition across r²SCAN's least direct gap, at the zone-boundary point k = (0, 0.5, 1), is weak: its Kane energy 2|p|²/m is 0.32 eV, as a mean over polarisations (0.04 across c and 0.87 along c). No transition at that point up to 3.0 eV higher has a mean Kane energy of 1 eV.", "Some polarisation reaches 1 per μm at 1.16 eV, and at 1.33 eV all of them do, a spread of 0.17 eV. By axis, it is first reached at 1.33 eV across c and 1.16 eV along c.", "Up to 8 eV, the mean ε₂, smoothed by 0.1 eV, has peaks of 10 at 2.5 eV and 6.9 at 5.4 eV.", "Light of 589 nm lies above the direct gap, so the index there is the real part of a complex one, which we haven't tested and which can change fast with the wavelength. The mean index doesn't rise from 656 nm to 486, where it is 3.40 and 2.67, so it has no Abbe number.", "Sunlight (AM1.5G) offers 41.9 mA/cm² above the band gap of 1.16 eV, of which a film 500 nm thick on a mirror, with no reflection at its front, absorbs 41.7. With only the radiative loss of a perfect absorber with that gap, a film's efficiency would be 33.3%. That is as uncertain as the absorption near the edge.", "The shift exceeds the gap that it corrects, so the strength of the absorption near the edge is uncertain. Where that absorption is strong, the index is uncertain too, even at long wavelengths. In a magnet one shift for all transitions is crude, and those within an ion's own shell, which colour many such crystals, are missing. With Pu, spin–orbit coupling could lower the edge by anything from almost nothing to about 1.2 eV, and no value from this spectrum is corrected for that. If p, d or f levels of Pu form a band edge, spin–orbit coupling mixes them, which can brighten a weak or forbidden transition, though not one that parity forbids, and can shrink the spread between polarisations. r²SCAN misplaces the f levels of Pu, so the transitions from or to them are unreliable.", "The remaining notes are on the crystal's structure and ground state.", "The ground state's moments on plutonium are the spins alone, without the orbital moments that spin–orbit coupling brings. The real moments on plutonium, and their order, may be quite different, or they may vanish.", "The gap depends on the magnetic order: on the k-points of the final runs in r²SCAN, an order with opposed spins at +5.5 meV per Pu has a gap about 0.4 eV wider than the given order's."]}, "run_times": {"this_property": ["HSE06 single point with band energies, 2 runs (4 atoms, 108 k-points, bands at 1 k-point, spin-polarised): 21 s each on 16 vCPUs.", "PBEsol+U single point, 2 runs (4 atoms, 32 k-points, spin-polarised): 3 s each on 4 vCPUs (AMD EPYC).", "PBEsol+U search for the lowest filling of the orbitals (4 atoms, 32 k-points, spin-polarised, light settings): 6 s on 4 vCPUs (AMD EPYC).", "r²SCAN single point with independent-particle optics, 2 runs (4 atoms, 784 k-points, spin-polarised): 16 s (1 k-point for the optics, 23 empty bands) and 70 s (32 empty bands, k·p interpolation between the k-points) on 4 vCPUs (AMD EPYC).", "Together these used 18 vCPU-minutes."]}}